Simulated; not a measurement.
{"formula": "Pr2Fe2O3S2", "space_group": "I4/mmm", "property": "dielectric response", "method": {"name": "r²SCAN finite displacements for the vibrations and the Born charges, by forces and Berry phases, and HSE06 perturbation theory for the electronic permittivity, at 0 K, in its magnetic order and averaged over that order's domains", "program": "our DFT code", "known_error": "In our tests of this method on magnetic insulators in which HSE06 gave a value, most of them with a U, the electronic permittivity was typically 5% from the measured one (12 crystals, whose mean errors reached 10%), and the static one typically 7% (15, many measured at room temperature, whose mean errors reached 21%), but no tested crystal had 4f in the core."}, "notes": ["Perturbation theory here doesn't take r²SCAN with spin, so the electronic permittivity is HSE06's, on the same structure.", "The indices and the reflectance, at normal incidence, hold well below the gap and above the vibrations, and the polarisability is by Clausius and Mossotti's relation. A single permittivity is a mean over directions, and the single index and the reflectance follow from the mean electronic permittivity. The principal indices are listed lowest first, and the birefringence is their spread.", "Tensors have x along a and y in the plane of a and b, and a Born tensor is that of the atom at its site's listed position, with a row for each direction of the field. An element's sites are numbered in the structure's order.", "The listed frequencies are harmonic, at Γ and transverse, with each degenerate set given once. Stability away from Γ wasn't calculated.", "The remaining notes are on the crystal's structure and ground state.", "Pr is calculated as trivalent, with its 4f electrons held in the core, so their moment and levels are left out. Its PAW file is pslibrary's, regenerated with an added f projector that was set by agreement with VASP.", "Pr's filled 4f level can really lie above the anions' bands, and narrow the gap greatly.", "r²SCAN can choose the wrong magnetic order, or give one to a crystal that really has none.", "r²SCAN puts the magnetic metals Cr, Fe and Co too low in energy beside many of their compounds, so this crystal's energy above the hull may be too high."], "caution": "Some of these results are doubtful; see the notes after them.", "structure": {"cell": {"a": 4.009, "c": 17.925}, "sites": [["Pr", "4e", 0, 0, 0.1815], ["Fe", "4c", 0, 0.5, 0], ["O", "2a", 0, 0, 0], ["O", "4d", 0, 0.5, 0.25], ["S", "4e", 0, 0, 0.4069]], "relaxed_in": "r²SCAN", "starting_structure": "a calculated one from the Materials Project"}, "values": {"static_permittivity": 24.1, "electronic_permittivity": 5.58, "ionic_permittivity": 18.5, "refractive_index": 2.36, "principal_refractive_indices": [2.261, 2.411, 2.411], "birefringence": 0.15, "reflectance_below_the_gap": 0.164, "electronic_polarisability_Å3_per_formula_unit": 20.8, "static_permittivity_tensor": [[24.5, 0, 0], [0, 24.5, 0], [0, 0, 23.1]], "electronic_permittivity_tensor": [[5.81, 0, 0], [0, 5.81, 0], [0, 0, 5.11]], "born_charges_e": [{"site": "Pr", "mean": 4.4, "tensor": [[4.41, 0, 0], [0, 4.41, 0], [0, 0, 4.36]]}, {"site": "Fe", "mean": 2.24, "tensor": [[3.14, 0, 0], [0, 2.43, 0], [0, 0, 1.14]]}, {"site": "O1", "mean": -2.88, "tensor": [[-3.69, 0, 0], [0, -3.69, 0], [0, 0, -1.25]]}, {"site": "O2", "mean": -3.0, "tensor": [[-2.99, 0, 0], [0, -2.99, 0], [0, 0, -3.03]]}, {"site": "S", "mean": -2.19, "tensor": [[-2.37, 0, 0], [0, -2.37, 0], [0, 0, -1.85]]}], "infrared_active_frequencies_cm-1": [65, 70, 139, 197, 209, 247, 356, 477, 490], "permittivity_that_each_adds": [0.45, 3.94, 7.33, 1.79, 1.59, 0.01, 2.18, 0.72, 0.47], "other_optical_frequencies_cm-1": [82, 121, 176, 193, 285, 357, 492], "highest_polar_longitudinal_frequency_cm-1": 567}, "ground_state": {"method": "r²SCAN", "program": "our DFT code", "energy_above_hull_meV_per_atom": 55, "magnetic_order_without_4f_moments": "antiferromagnetic"}, "notes_on_the_results": {"notes": ["Of the 18.5 that the ions add to the mean permittivity, 7.33 comes from the vibration at 139 cm⁻¹ (kinetic energy 67% Fe and 24% S), 3.94 from that at 70 cm⁻¹ (34% Pr, 28% Fe, 26% O and 12% S) and 2.18 from that at 356 cm⁻¹ (91% O). The lowest vibration that adds 0.1 or more is at 65 cm⁻¹ (53% Fe and 33% Pr), and adds 0.45. The polar vibrations' mean frequency, weighted by what each adds and taken over inverse squares, is 115 cm⁻¹.", "The lowest optical vibration's kinetic energy is 53% Fe and 33% Pr, and the highest one's 99% O.", "Where the gap without exact exchange is narrow or closed, as it is here, HSE06's electronic permittivity can be far off.", "Whether it has a gap depends on its magnetic state, since it is a metal in at least one other that was tried.", "The structure's symmetry forbids piezoelectricity.", "For comparison, the crystal was relaxed again and calculated wholly in PBEsol, with a U of 3.5 eV on Fe. Its volume there is 1.8% smaller. Its gap on the k-mesh is then 1.79 eV. That gives a mean electronic permittivity of 6.71 and a static one of 26.4, with the lowest vibration at 56 cm⁻¹. That relaxation, and any run in PBEsol with phonons or Berry phases, count in this record's times, but not in its values.", "The remaining notes are on the crystal's structure and ground state.", "Without a U, the gap in r²SCAN of a compound with moments on an open d shell can be several times too narrow."]}, "run_times": {"this_property": ["Our DFT code, r²SCAN finite-difference Γ-point phonons with their ground state (36 atoms, 75 k-points, spin-polarised): 1.9 h on 16 vCPUs (Intel Xeon).", "Our DFT code, r²SCAN single point with Berry-phase polarisation, 35 runs (36 atoms, 100 k-points, spin-polarised): 70 s to 7.0 min each on 16 vCPUs (Intel Xeon), summing to 2.5 h.", "Our DFT code, HSE06 single point (36 atoms, 18 k-points, spin-polarised): 29 min on 16 vCPUs (Intel Xeon).", "Our DFT code, HSE06 DFPT permittivity and Born charges with their ground state (36 atoms, 18 k-points, spin-polarised): 59 min on 32 vCPUs (Intel Xeon).", "Our DFT code, PBEsol+U single point, 2 runs (36 atoms, 18 k-points, spin-polarised): 49 to 51 s each on 4 vCPUs.", "Our DFT code, PBEsol+U single point (36 atoms, 75 k-points, spin-polarised): 36 s on 16 vCPUs (AMD EPYC).", "Our DFT code, PBEsol+U search for the lowest filling of the orbitals (36 atoms, 9 k-points, spin-polarised, light settings): 1.9 min on 4 vCPUs (AMD EPYC).", "Our DFT code, PBEsol+U relaxation (36 atoms, 18 k-points, spin-polarised, 8 steps): 2.8 min on 16 vCPUs (AMD EPYC).", "Our DFT code, PBEsol+U single point with band energies, 3 runs (36 atoms, 75 k-points, spin-polarised): from 38 s (bands at 18 k-points) to 78 s (bands at 60 k-points) on 16 vCPUs, summing to 2.6 min.", "Our DFT code, PBEsol+U DFPT Γ-point phonons, permittivity and Born charges with their ground state (36 atoms, 32 k-points, 128-point k-mesh for the field's response in a reduced basis, spin-polarised): 1.9 h on 32 vCPUs (Intel Xeon).", "Together these used 171 vCPU-hours."]}}